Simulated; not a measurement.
{"material": "amorphous SiO₂/largely crystalline HfO₂ with an oxide layer of 75% Yb and 25% In", "family": "dipole layers between amorphous silica and largely crystalline hafnia", "design": {"dopant": "Yb", "codopant": "In", "share": 25}, "added_cations_1e14_per_cm2": {"In": 1.81, "Yb": 5.44}, "method": "Learned potentials made this structure. NEP89 quenched the two films, and PET-MAD relaxed them, and then, with every mass set to 25 u, melted the middle of the stack at 5000 K, held it at 3200 K for 4.5 ps, cooled it to 1400 K in 9 ps and then to 100 K, and relaxed it. r²SCAN in VASP at 420 eV (PAW, Γ point, dipole correction) then relaxed it for up to 12 steps, towards 0.12 eV/Å. Atoms tagged 0 stayed where the potentials put them, and those tagged 2 moved as one body. A threshold shift is the vacuum step of a blank, which is the same stack with a layer of HfO₂, less this stack's. The learned potential is poor for open 4f shells, so it melted Lu in place of Yb, and only the DFT relaxation tells the two apart. There Yb is trivalent, with its 4f electrons held in the core, so their levels are left out of the gap. Our DFT code has no PAW file of Eu, Gd or Yb with 4f in the core, so VASP calculated these cells. The undoped ones are our DFT code's.", "check_against_measurements": "This method missed its check: for six elements, differences between mean shifts were 0.32 V off, where 0.25 was allowed and predicting no change gives 0.44. That supports a large change's direction, and not its size. The other quantities are unchecked. No measured shift was compared for In. No measured shift was compared for Yb.", "limits": "There is no silicon channel, gate metal or fixed charge, and the layer was put at the interface by hand. The potentials have no explicit long-range electrostatics. PET-MAD's energies favour large dipoles more than r²SCAN's do, so it probably exaggerates differences between layers. The slab's free faces can set its gap. The melt's height is fixed by an assumed volume for each oxide, which the added thickness mostly repeats.", "note": "This is one small glass. Its step scatters from glass to glass by 0.6 to 1.2 V, depending on the layer, so only the mean of many is a prediction. A state's shares are of its weight inside VASP's PAW spheres, and another division would give other shares.", "zero_of_the_shifts": "The blank only adds HfO₂ to HfO₂, which should shift nothing, yet its vacuum step lies 0.26 ± 0.05 V from that of the stack with no layer, for an unknown cause. So the zero of these shifts is unsure by about that much, and those from the blank were mostly more negative than the measured ones. This layer's mean shift is negative from the blank and positive from the stack with no layer, so the calculation doesn't show which way it moves a threshold.", "threshold_shift_of_all_cells_V": {"mean": -0.165, "standard_error": 0.072, "cells": 125, "mean_from_the_stack_with_no_layer": 0.103}, "r2SCAN": {"vacuum_step_hafnia_less_silica_eV": 0.314, "slab_gap_eV": 2.837, "highest_filled_state_shares": {"Si": 0.0, "O": 0.93, "Hf": 0.06, "Yb": 0.0, "In": 0.0}, "lowest_empty_state_shares": {"Si": 0.28, "O": 0.57, "Hf": 0.01, "Yb": 0.07, "In": 0.07}, "threshold_shift_V": -1.919, "largest_force_left_eV_per_angstrom": 0.071, "dopants": {"In": {"effective_coordination_number": 4.98, "oxygen_bond_angstrom": 2.167, "share_of_its_oxygens_on_Si": 0.44, "share_of_its_oxygens_on_Hf": 0.44}, "Yb": {"effective_coordination_number": 5.65, "oxygen_bond_angstrom": 2.229, "share_of_its_oxygens_on_Si": 0.54, "share_of_its_oxygens_on_Hf": 0.61}}, "Si_O_Si_bridges": 39, "oxygens_on_one_Si": 17, "O_O_bonds": 0}, "structure_from_the_learned_potentials": {"cell_angstrom": [10.5, 10.5, 29.0], "elements": "Si Si O O Si O O Si O Si Si Si O O O O Si Si O O O O Si O O O O O Si O Si O O O O O Si O Si O Si O O O O O O O O O Si O Si Si Si Si O Si O O O O O Si Si O O O O O O Si O Hf O Hf O O O O O O O O O Hf O Hf Hf O O O O O O Hf Hf O Hf Hf O O O O O O Hf Hf O Hf Hf Hf O O Hf O Hf O O Hf O Hf O O Hf Hf O Hf O O O O O O Hf O O O O Hf O Hf O O O Yb In Yb O O O O O O O Yb Yb O O O Yb Yb In O", "tags": "01100001000110100010110101011010010101101011100000010111000111101101010122212111112121121221121211112112222111212221222222221211222111221122111111111111111111111111", "positions_angstrom": [[4.136, 7.156, 6.327], [7.441, 0.071, 14.591], [2.488, 4.095, 13.099], [8.192, 3.64, 8.645], [0.783, 10.255, 5.979], [3.46, 0.611, 9.011], [5.888, 6.121, 8.546], [2.806, 6.465, 10.682], [10.328, 5.417, 7.924], [1.398, 2.364, 6.473], [1.23, 7.497, 5.898], [0.898, 7.404, 12.92], [8.802, 0.471, 15.329], [1.045, 3.868, 6.049], [4.215, 2.519, 10.56], [9.166, 0.664, 8.844], [3.33, 0.616, 7.404], [4.938, 7.411, 8.942], [6.566, 4.395, 15.816], [4.761, 0.127, 6.864], [4.81, 9.014, 13.723], [6.221, 0.147, 15.64], [5.347, 4.935, 7.524], [4.803, 0.026, 11.33], [4.253, 4.158, 8.433], [7.851, 8.053, 16.674], [7.31, 9.97, 7.08], [8.519, 5.302, 10.717], [8.84, 6.912, 10.972], [4.71, 5.647, 6.208], [7.699, 4.002, 10.245], [0.608, 2.029, 7.854], [0.932, 1.259, 5.344], [0.103, 2.694, 10.332], [3.703, 7.352, 7.886], [3.483, 4.993, 10.747], [5.804, 9.42, 7.148], [8.177, 2.96, 13.822], [6.234, 5.231, 14.449], [8.168, 1.87, 6.699], [10.148, 1.922, 9.102], [9.794, 10.191, 6.575], [7.373, 9.014, 14.102], [2.455, 0.984, 11.649], [9.524, 1.616, 18.128], [0.265, 6.257, 5.455], [1.03, 7.616, 7.528], [5.348, 8.243, 6.08], [2.071, 10.156, 6.997], [5.714, 8.797, 8.652], [7.937, 3.423, 7.072], [7.964, 2.674, 11.16], [8.584, 0.428, 7.322], [8.328, 1.936, 12.583], [4.521, 3.986, 10.039], [8.865, 4.435, 13.939], [6.418, 3.913, 6.895], [10.377, 4.962, 6.362], [2.784, 7.264, 5.47], [4.158, 7.398, 10.36], [7.243, 0.751, 13.031], [4.954, 0.148, 20.237], [4.116, 2.111, 14.059], [0.256, 6.779, 8.693], [3.721, 0.978, 10.589], [7.535, 7.772, 11.248], [2.973, 2.084, 6.774], [9.551, 7.399, 9.538], [0.846, 8.879, 5.128], [6.085, 6.682, 15.166], [8.918, 4.305, 6.117], [3.788, 3.711, 13.97], [3.359, 0.182, 23.808], [9.979, 7.18, 22.344], [5.845, 1.931, 22.044], [8.23, 1.709, 19.643], [5.842, 5.43, 22.052], [1.479, 4.832, 19.136], [10.277, 0.212, 20.322], [6.714, 2.686, 18.99], [4.626, 7.328, 20.161], [6.987, 5.393, 18.228], [0.594, 8.928, 22.052], [1.145, 3.207, 16.843], [0.591, 5.431, 22.058], [1.858, 8.428, 15.451], [2.135, 7.37, 19.715], [2.066, 1.931, 23.436], [6.286, 8.922, 19.761], [8.607, 3.679, 23.813], [8.568, 1.936, 21.849], [9.962, 6.818, 20.266], [3.81, 8.407, 16.138], [3.321, 1.938, 21.852], [1.836, 7.186, 17.06], [9.978, 3.68, 22.341], [1.253, 9.452, 19.893], [6.105, 4.239, 10.304], [0.52, 2.94, 18.674], [5.799, 8.641, 15.697], [5.844, 8.929, 22.049], [1.146, 6.696, 14.39], [5.547, 8.664, 17.908], [3.319, 8.928, 21.856], [3.357, 3.68, 23.811], [8.565, 5.429, 21.856], [2.065, 5.429, 23.441], [3.65, 7.952, 18.163], [4.286, 3.672, 20.032], [8.346, 5.68, 19.776], [2.064, 8.929, 23.44], [7.894, 6.044, 16.598], [8.607, 0.183, 23.803], [8.606, 7.18, 23.814], [7.314, 8.929, 23.437], [1.071, 8.958, 13.405], [9.982, 0.181, 22.336], [6.166, 3.679, 23.862], [3.316, 5.429, 21.854], [7.316, 1.931, 23.433], [3.356, 7.179, 23.809], [4.732, 0.181, 22.338], [6.168, 0.182, 23.862], [0.916, 3.679, 23.868], [3.278, 5.483, 19.791], [7.314, 5.429, 23.439], [0.282, 9.403, 16.046], [3.845, 1.682, 19.512], [0.919, 0.181, 23.862], [0.916, 7.182, 23.872], [6.166, 7.181, 23.865], [5.072, 4.619, 13.525], [0.051, 8.708, 18.548], [4.123, 5.784, 18.056], [4.728, 3.68, 22.337], [8.568, 8.926, 21.854], [9.421, 5.765, 17.93], [2.432, 0.024, 15.057], [0.594, 1.932, 22.049], [4.728, 7.178, 22.338], [1.888, 1.735, 19.381], [0.582, 6.683, 18.563], [4.114, 2.131, 17.597], [2.821, 9.746, 18.709], [9.492, 3.617, 20.033], [0.215, 0.317, 14.36], [3.665, 0.189, 13.347], [5.463, 3.951, 17.701], [7.663, 10.289, 19.134], [9.791, 1.266, 12.553], [1.532, 6.443, 9.682], [10.017, 7.093, 12.114], [2.227, 7.013, 12.064], [7.6, 5.404, 13.542], [1.114, 2.243, 14.405], [1.117, 4.476, 15.007], [9.082, 9.826, 17.363], [10.254, 4.348, 13.124], [7.363, 7.333, 20.012], [3.329, 4.07, 15.499], [1.051, 2.726, 12.295], [6.308, 9.165, 12.226], [2.746, 1.963, 16.002], [9.324, 4.948, 15.422]]}, "structure_after_r2SCAN": {"cell_angstrom": [10.5, 10.5, 29.0], "elements": "Si Si O O Si O O Si O Si Si Si O O O O Si Si O O O O Si O O O O O Si O Si O O O O O Si O Si O Si O O O O O O O O O Si O Si Si Si Si O Si O O O O O Si Si O O O O O O Si O Hf O Hf O O O O O O O O O Hf O Hf Hf O O O O O O Hf Hf O Hf Hf O O O O O O Hf Hf O Hf Hf Hf O O Hf O Hf O O Hf O Hf O O Hf Hf O Hf O O O O O O Hf O O O O Hf O Hf O O O Yb In Yb O O O O O O O Yb Yb O O O Yb Yb In O", "tags": "01100001000110100010110101011010010101101011100000010111000111101101010122212111112121121221121211112112222111212221222222221211222111221122111111111111111111111111", "positions_angstrom": [[4.136, 7.156, 6.327], [7.218, -0.109, 14.508], [2.267, 4.01, 13.052], [8.192, 3.64, 8.645], [0.783, 10.255, 5.979], [3.46, 0.611, 9.011], [5.888, 6.121, 8.546], [2.79, 6.463, 10.688], [10.328, 5.417, 7.924], [1.398, 2.364, 6.473], [1.23, 7.497, 5.898], [0.784, 7.328, 12.863], [8.567, 0.289, 15.257], [1.045, 3.868, 6.049], [4.139, 2.507, 10.569], [9.166, 0.664, 8.844], [3.33, 0.616, 7.404], [4.938, 7.411, 8.942], [6.328, 4.262, 15.657], [4.761, 0.127, 6.864], [4.589, 8.848, 13.647], [5.96, -0.05, 15.523], [5.347, 4.935, 7.524], [4.703, -0.021, 11.324], [4.253, 4.158, 8.433], [7.542, 7.895, 16.594], [7.31, 9.97, 7.08], [8.487, 5.257, 10.664], [8.765, 6.868, 10.893], [4.71, 5.647, 6.208], [7.664, 3.95, 10.243], [0.608, 2.029, 7.854], [0.932, 1.259, 5.344], [0.028, 2.756, 10.304], [3.703, 7.352, 7.886], [3.479, 5.003, 10.74], [5.804, 9.42, 7.148], [8.042, 2.801, 13.792], [6.024, 5.096, 14.282], [8.168, 1.87, 6.699], [10.132, 1.929, 9.093], [9.794, 10.191, 6.575], [7.162, 8.846, 13.998], [2.331, 0.933, 11.579], [9.184, 1.384, 18.0], [0.265, 6.257, 5.455], [1.03, 7.616, 7.528], [5.348, 8.243, 6.08], [2.071, 10.156, 6.997], [5.714, 8.797, 8.652], [7.937, 3.423, 7.072], [7.878, 2.594, 11.128], [8.584, 0.428, 7.322], [8.178, 1.789, 12.54], [4.489, 3.962, 10.046], [8.667, 4.312, 13.834], [6.418, 3.913, 6.895], [10.377, 4.962, 6.362], [2.784, 7.264, 5.47], [4.149, 7.408, 10.364], [7.078, 0.609, 12.952], [4.561, -0.117, 20.086], [3.916, 1.994, 13.952], [0.256, 6.779, 8.693], [3.65, 0.96, 10.6], [7.436, 7.705, 11.126], [2.973, 2.084, 6.774], [9.516, 7.389, 9.49], [0.846, 8.879, 5.128], [5.889, 6.555, 14.978], [8.918, 4.305, 6.117], [3.576, 3.582, 13.897], [2.937, -0.103, 23.642], [9.557, 6.895, 22.179], [5.423, 1.646, 21.879], [7.872, 1.526, 19.503], [5.421, 5.144, 21.886], [1.095, 4.576, 19.022], [9.973, -0.082, 20.163], [6.41, 2.557, 18.843], [4.223, 7.031, 20.015], [6.599, 5.244, 18.056], [0.172, 8.643, 21.887], [0.823, 3.096, 16.732], [0.169, 5.146, 21.892], [1.611, 8.276, 15.441], [1.754, 7.062, 19.592], [1.644, 1.646, 23.271], [5.977, 8.717, 19.664], [8.185, 3.394, 23.648], [8.146, 1.65, 21.683], [9.558, 6.529, 20.119], [3.554, 8.114, 16.042], [2.899, 1.652, 21.687], [1.477, 6.936, 16.944], [9.557, 3.395, 22.176], [0.907, 9.111, 19.791], [6.075, 4.197, 10.281], [0.16, 2.728, 18.53], [5.533, 8.456, 15.642], [5.422, 8.644, 21.884], [0.964, 6.576, 14.306], [5.219, 8.438, 17.83], [2.898, 8.643, 21.69], [2.935, 3.395, 23.645], [8.143, 5.144, 21.691], [1.643, 5.144, 23.276], [3.344, 7.664, 18.076], [3.922, 3.418, 19.928], [7.934, 5.43, 19.634], [1.643, 8.644, 23.274], [7.593, 5.89, 16.492], [8.186, -0.102, 23.638], [8.184, 6.895, 23.649], [6.892, 8.643, 23.272], [0.905, 8.87, 13.38], [9.56, -0.105, 22.17], [5.744, 3.394, 23.697], [2.894, 5.144, 21.689], [6.894, 1.646, 23.268], [2.934, 6.894, 23.644], [4.31, -0.104, 22.173], [5.747, -0.103, 23.697], [0.494, 3.393, 23.703], [2.895, 5.209, 19.655], [6.892, 5.144, 23.274], [0.059, 9.303, 16.021], [3.492, 1.468, 19.402], [0.497, -0.104, 23.697], [0.494, 6.897, 23.707], [5.744, 6.896, 23.7], [4.832, 4.498, 13.397], [-0.316, 8.397, 18.441], [3.741, 5.503, 17.918], [4.306, 3.395, 22.172], [8.146, 8.641, 21.689], [9.055, 5.474, 17.821], [2.232, -0.127, 15.05], [0.172, 1.647, 21.884], [4.307, 6.893, 22.173], [1.565, 1.545, 19.146], [0.209, 6.408, 18.439], [3.842, 1.932, 17.506], [2.429, 9.411, 18.561], [9.137, 3.334, 19.912], [0.008, 0.177, 14.335], [3.482, 0.05, 13.351], [5.133, 3.783, 17.514], [7.312, 10.093, 19.042], [9.643, 1.12, 12.478], [1.533, 6.443, 9.665], [9.928, 7.022, 12.036], [2.159, 7.002, 12.047], [7.372, 5.194, 13.337], [0.928, 2.099, 14.349], [0.909, 4.396, 14.948], [8.83, 9.653, 17.32], [10.075, 4.215, 13.057], [6.962, 7.073, 19.89], [3.131, 3.916, 15.44], [0.894, 2.6, 12.268], [6.102, 8.994, 12.157], [2.459, 1.829, 15.953], [9.081, 4.912, 15.289]]}, "run_times": ["melt and quench of 2 cells with the learned potential PET-MAD, 64 runs (164 atoms): 4,088 to 6,541 s each on 4 vCPUs (AMD EPYC).", "r²SCAN relaxation in VASP, 127 runs (164 atoms): 902 to 9,894 s each on 16 vCPUs (AMD EPYC, Intel Xeon).", "HSE06 single point in VASP, 4 runs (164 atoms): 1,234 to 2,274 s each on 16 vCPUs (AMD EPYC).", "r²SCAN relaxation in VASP, with no result as it passed its time limit: 24,004 s on 16 vCPUs (AMD EPYC)."]}